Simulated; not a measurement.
{"formula": "In12Ga6Ge", "space_group": "R-3", "property": "electric field gradients and quadrupole couplings", "method": {"name": "r²SCAN", "program": "dft", "known_error": "In our tests on 74 crystals, 83 quadrupole couplings of various elements lay typically 10% from the measured ones, and within 25% four times in five, though small ones can be far off."}, "notes": ["The gradients are for atoms at rest. Vzz is the tensor's principal value of largest size. A coupling is the size of eQVzz/h, for the isotope's tabulated quadrupole moment Q (Stone, IAEA, INDC(NDS)-0833, 2021). A site's number counts its element's sites in the structure's order.", "Spin–orbit coupling is left out, which can move the gradients at and beside In. In our tests it moved some heavy elements' by next to nothing, and Bi's in Bi₂Se₃ by over half."], "caution": "Some of these results are doubtful; see the notes after them.", "values": {"sites": {"In1": {"Vzz_1e21_V_per_m2": 4.89, "asymmetry": 0.43, "isotope": "115In", "quadrupole_coupling_size_MHz": 91.4, "highest_NQR_line_MHz": 15.0}, "In2": {"Vzz_1e21_V_per_m2": 5.36, "asymmetry": 0.3, "isotope": "115In", "quadrupole_coupling_size_MHz": 100, "highest_NQR_line_MHz": 16.5}, "Ga": {"Vzz_1e21_V_per_m2": -3.49, "asymmetry": 0.78, "Vzz_axis": "at 37° to its shortest bond (to Ge)", "isotope": "69Ga", "quadrupole_coupling_size_MHz": 14.4, "highest_NQR_line_MHz": 7.9}, "Ge": {"Vzz_1e21_V_per_m2": 5.94, "asymmetry": 0.0, "isotope": "73Ge", "quadrupole_coupling_size_MHz": 28.1, "highest_NQR_line_MHz": 4.69}}}, "structure": {"cell": {"a": 11.233, "c": 12.875}, "sites": [["In", "18f", 0.0316, 0.1855, 0.797], ["In", "18f", 0.139, 0.9354, 0.4068], ["Ga", "18f", 0.0557, 0.5067, 0.6882], ["Ge", "3a", 0, 0, 0]], "relaxed_in": "r²SCAN", "starting_structure": "a calculated one from the Alexandria database"}, "ground_state": {"method": "r²SCAN", "program": "dft", "energy_above_hull_meV_per_atom": 102, "magnetic_order": "none"}, "notes_on_the_results": {"notes": ["By Löwdin's projections, Ga's p orbital along the axis of Vzz holds 0.68 electrons, and the two across it 0.61 each on average. These counts move charge from anions to cations, so they compare only between sites with like neighbours, and to about 0.03 electron. In our tests an imbalance of under 0.2 electron followed the gradient poorly.", "At In1, In2 and Ge, a coarser mesh of k-points may change the gradient by up to a quarter, or by 0.04 × 10²¹ V/m² where it is small.", "The remaining notes are on the crystal's structure and ground state.", "The crystal's relaxation moved far from the starting structure.", "Started from a learned potential's guess instead, DFT relaxes the crystal into another form, with space group R-3 and 24.57 Å³ per atom, which is 4 meV per atom lower."]}, "run_times": {"this_property": ["r²SCAN single point with electric field gradients, 2 runs (19 atoms): 18 s (196 k-points) and 71 s (432 k-points) on 16 vCPUs (Intel Xeon).", "r²SCAN single point (19 atoms, 196 k-points): 46 s on 16 vCPUs (Intel Xeon).", "Together these used 36 vCPU-minutes."]}}